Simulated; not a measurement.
{"formula": "ScCo4Al", "space_group": "F-43m", "property": "magnetic ground state among collinear orders", "method": {"name": "r²SCAN", "program": "dft", "known_error": "On metals of V to Ni other than oxides and halides in our tests, it told rightly whether a magnet has a net moment or is an antiferromagnet in 82 of 96, made strong magnets' net moments 14% too large on average, and gave moments to 13 of 22 that have no magnetic order. Its competing phases and elements may have used any of our builds. Put on one zero, their energies agreed within 0.13 meV per atom in nine of ten, but about one magnetic run in fifty ended in another state."}, "notes": ["The moments are spins alone, and a site's is that within a sphere whose radius is about 0.4 of its atom's shortest bond.", "Moments that are too large can reverse the polarisation's sign, as they do in iron.", "r²SCAN puts the magnetic metals Cr, Fe and Co too low in energy beside many of their compounds, so one that has been made can seem unstable, most of all where that element is among its competing phases.", "In our tests r²SCAN made most magnetic metals' net moments too large, a few by over half. A weak moment can be several times too large, and even a large one may not be real."], "caution": "Some of these results are doubtful; see the notes after them.", "structure": {"cell": {"a": 6.767}, "sites": [["Sc", "4a", 0, 0, 0], ["Co", "16e", 0.625, 0.625, 0.625], ["Al", "4c", 0.25, 0.25, 0.25]], "relaxed_in": "r²SCAN", "starting_structure": "a calculated one from the Alexandria database"}, "values": {"magnetic_order": "ferromagnetic", "kind_of_order_is_decided_in_this_method": true, "net_moment_μB_per_formula_unit": 5.95, "magnetisation_T": 0.89, "site_moments_μB": {"Sc": -0.31, "Co": 1.73, "Al": -0.03}, "spin_polarisation_at_fermi_level_percent": -67, "list_of_orders": [{"order": "parallel spins", "energy_meV_per_magnetic_atom": 0}, {"order": "spins opposed in 1/4 of the Co–Co pairs at 2.39 Å and half at 4.14 Å", "energy_meV_per_magnetic_atom": 68}, {"order": "spins opposed in 1/3 of the Co–Co pairs at 2.39 Å and 2/3 at 4.14 Å", "energy_meV_per_magnetic_atom": 84}, {"order": "spins opposed in 2/3 of the Co–Co pairs at 2.39 Å and 2/3 at 4.14 Å (1.0 μB on Co)", "energy_meV_per_magnetic_atom": 203}]}, "ground_state": {"method": "r²SCAN", "program": "dft", "energy_above_hull_meV_per_atom": 53}, "notes_on_the_results": {"notes": ["By their coarse meshes of k-points, the list's energies can be several meV off.", "The polarisation is averaged over about 0.1 eV, and is negative since it favours the minority spin.", "The opposed moments on Sc are too small to count in the order's name, and over 0.5 μB they would make it ferrimagnetic.", "This is the lowest state found from nine collinear starts. The list's distances and energies, per Co, are from rougher runs with fewer k-points, on the structure relaxed from parallel spins. With the two compared states relaxed and with the full k-points, the best other state lies 63 meV per Co higher. The list leaves out further states, from +104 up."]}}